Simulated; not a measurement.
{"formula": "Ca2Ag2F7", "space_group": "C2/m", "property": "band gap", "method": {"name": "HSE06, without phonons or spin–orbit coupling", "program": "dft", "known_error": "We have no test on such magnets, and in our tests on 44 magnetic insulators of 3d metals HSE06 missed the measured gap by 0.7 eV on average."}, "notes": ["HSE06's band edges were sought on its k-mesh, at points where the ground state's bands lie at or near their edges, and where its own levels pointed to a narrower gap. So a place that symmetry doesn't fix is usually taken from those bands, and is only rough.", "Coordinates of k are in the reciprocal axes of the conventional cell.", "The remaining notes are on the crystal's structure and ground state.", "r²SCAN can choose the wrong magnetic order, or give one to a crystal that really has none."], "caution": "The crystal's structure or ground state is in some doubt; see the notes after the results.", "structure": {"cell": {"a": 6.747, "b": 10.276, "c": 6.05, "beta": 100.91}, "sites": [["Ag", "4i", 0.2687, 0, 0.385], ["Ca", "4g", 0, 0.3174, 0], ["F", "2c", 0, 0, 0.5], ["F", "4i", 0.4456, 0, 0.7706], ["F", "8j", 0.2388, 0.1909, 0.1924]], "relaxed_in": "r²SCAN", "starting_structure": "a calculated one from the Alexandria database"}, "values": {"band_gap_eV": 1.44, "gap_type": "direct", "valence_top_at": "near k = (0.64, 0, −0.22)", "conduction_bottom_at": "near k = (0.64, 0, −0.22)", "least_direct_gap_eV": 1.44, "sizes_of_the_largest_moments_within_atomic_spheres_μB": {"Ag": 0.29, "F": 0.21}}, "ground_state": {"method": "r²SCAN", "program": "dft", "energy_above_hull_meV_per_atom": 149, "band_gap_eV": 0.72, "magnetic_order": "ferromagnetic", "kind_of_order_is_decided_in_this_method": false}, "notes_on_the_results": {"notes": ["Both edges belong to the minority spin.", "The conduction bands are as low at a point near k = (0.75, 0, −0.25), to within 0.01 eV.", "The remaining notes are on the crystal's structure and ground state.", "The magnetic order is undecided, since the lowest states are too close to rank with confidence.", "The gap depends on the order: in r²SCAN and on the same k-points, another state, with opposed spins and no net moment, has a gap that is 0.08 eV wider."]}, "run_times": {"this_property": ["HSE06 single point with band energies (11 atoms, 36 k-points, bands at 6 k-points, spin-polarised): 23 s on 16 vCPUs (AMD EPYC)."]}}